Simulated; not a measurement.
{"formula": "Y2Fe2Si2B", "space_group": "C2/m", "property": "orbital make-up of the electronic states", "method": {"name": "r²SCAN, with Löwdin's projections of the states", "program": "our DFT code", "known_error": "In our tests on 61 crystals, our DFT code and VASP agreed within 0.05 eV on a centre and 1 point on a share nine times in ten, but another choice of orbitals often changes a share by 10 to 60% of itself, and typically moves a centre by 0.1 eV, or by 0.3 for an early metal's d and 0.7 for a metal's p."}, "notes": ["Our DFT code projects the states on free atoms' orbitals, made orthogonal by Löwdin's method, and our own script averages over energy, so counts and shares are approximate.", "A shell's centre is the mean energy of the middle 80% of its filled states, over all its element's atoms, and its marks are the means around their 10% and 90% points. Its count includes its share of the bonds, so a formally empty shell has one too.", "Energies are from the Fermi level, and states are counted down to −12 eV, or −17 for Y 4d, Si 3p and B 2p. A shell may have gaps between its marks, so its centre is a mean and needn't be a level. Weight in a distant band can pull a mark far out, and the centre too.", "Densities of states are of both spins, and are converged to about 5%, except beside narrow peaks and in dips. Those at the Fermi level are averaged over about 0.1 eV, so beside a steep edge they take in its tail.", "The rest of the states lies in shells that aren't named, such as most elements' outer s, or in no orbital, as between the atoms. Most metals' empty p shells aren't projected on, so their neighbours' counts and shares take in part of that weight.", "The d shell of Y is wide enough to take in part of the neighbours' states, so its weight in the filled states and at the Fermi level can be too high.", "The remaining notes are on the crystal's structure and ground state.", "r²SCAN puts the magnetic metals Cr, Fe and Co too low in energy beside many of their compounds, so one that has been made can seem unstable, most of all where that element is among its competing phases.", "r²SCAN can give a metal moments that are too large, or that the real one lacks, and can choose the wrong order."], "structure": {"cell": {"a": 10.48, "b": 4.038, "c": 6.84, "beta": 129.22}, "sites": [["Y", "4i", 0.4404, 0, 0.1791], ["Fe", "4i", 0.2089, 0, 0.3159], ["Si", "4i", 0.1657, 0, 0.6059], ["B", "2a", 0, 0, 0]], "relaxed_in": "r²SCAN", "starting_structure": "a calculated one, made by putting other elements into a structure from the Materials Project or the Crystallography Open Database and relaxing it with the learned potential PET-OMat"}, "values": {"filled_shells": {"Y 4d": {"electrons_per_atom": 2.1, "centre_eV": -2.7, "lower_mark_eV": -7.5, "upper_mark_eV": -0.5}, "Fe 3d": {"electrons_per_atom": 6.9, "centre_eV": -2.13, "lower_mark_eV": -3.9, "upper_mark_eV": -0.7}, "Si 3p": {"electrons_per_atom": 3.0, "centre_eV": -3.08, "lower_mark_eV": -5.4, "upper_mark_eV": -1.3}, "B 2p": {"electrons_per_atom": 2.5, "centre_eV": -2.61, "lower_mark_eV": -4.3, "upper_mark_eV": -1.1}}, "states_at_the_fermi_level_per_eV_per_atom": 0.34, "mean_states_per_eV_per_atom_in_ranges_from_the_fermi_level": {"−1.5 to 0 eV": 0.68, "−0.3 to 0 eV": 0.31, "0 to 0.3 eV": 0.39, "0 to 1.5 eV": 0.52}, "shares_at_the_fermi_level_percent": {"Fe 3d": 44, "Y 4d": 34, "Si 3p": 7, "B 2p": 5, "the rest": 10}, "states_at_the_fermi_level_per_eV_per_atom_of_its_element": {"Y 4d": 0.4, "Fe 3d": 0.53, "Si 3p": 0.083, "B 2p": 0.12}}, "ground_state": {"method": "r²SCAN", "program": "our DFT code", "energy_above_hull_meV_per_atom": 46, "magnetic_order": "antiferromagnetic"}, "notes_on_the_results": {"notes": ["Within 1.5 eV of the Fermi level the density of states, per eV and atom and averaged over about 0.1 eV, is highest (1.02) at −1.05 eV. Within 1.5 eV of the Fermi level it is lowest (0.28) at −0.10 eV."]}, "run_times": {"this_property": ["Our DFT code, r²SCAN single point with density of states (7 atoms, 10×10×10 k-mesh, 19×19×19 k-mesh for the density of states, spin-polarised): 4.0 min on 16 vCPUs (AMD EPYC)."]}}